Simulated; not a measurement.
{"series": "Ions by the loss of O from S(O)Hₙ, in the gas", "what_changes": "the number of H ligands, n", "about": "These values are gathered from the members' own records, and the series may have further members that aren't given here. A pair of members is compared in the methods that have both. The methods disagree on it if two put it in opposite orders, each by more than any stated margin, and it's otherwise too close to tell if one is within that margin. Signs are counted likewise. A percentage is null where the mean size is within the margin. Agreement between methods doesn't show that they're right.", "quantities": [{"quantity": "the threshold at 0 K of dissociative attachment, with the electron on what is lost, in eV", "methods_and_checks": ["A threshold is the least energy that an electron has to bring for the parts at rest, with no barrier or resonance calculated, and a negative one means that the step gives out energy. Single points in PySCF, in a triple-zeta basis with diffuse functions (quadruple zeta for CCSD(T)), on ωB97X-D3(BJ) structures, with a shared spin–orbit shift and, unless the value is vertical, zero-point energy. A member may never have been made. Each ion has the lowest form that any start reached. Other isomers weren't searched for, and may lie lower. Thresholds of attachment aren't checked against measurements."], "members": [{"member": "e⁻ + SO → S + O⁻", "ωB97M-V": 3.93, "PBE0-D3(BJ)": 4.04, "r²SCAN-D4": 4.16, "B2GP-PLYP-D3(BJ)": 3.91, "CCSD(T)": 3.85}, {"member": "e⁻ + S(O)H → SH + O⁻", "ωB97M-V": 2.76, "PBE0-D3(BJ)": 2.88, "r²SCAN-D4": 2.89, "B2GP-PLYP-D3(BJ)": 2.71, "CCSD(T)": 2.71}, {"member": "e⁻ + S(O)H2 → H2S + O⁻", "ωB97M-V": 1.27, "PBE0-D3(BJ)": 1.42, "r²SCAN-D4": 1.42, "B2GP-PLYP-D3(BJ)": 1.3, "CCSD(T)": 1.28}], "agreement": {"margin": 0.05, "all methods": {"on_each_member's_sign": {"agree": 3, "disagree": 0}, "on_each_pair's_order": {"agree": 3, "disagree": 0}}, "PBE0-D3(BJ) against ωB97M-V": {"on_each_member's_sign": {"agree": 3, "disagree": 0}, "on_each_pair's_order": {"agree": 3, "disagree": 0}, "mean_difference": 0.127, "mean_absolute_difference_as_percent_of_the_mean_size": 4.8, "mean_absolute_difference_in_changes_between_members_as_percent_of_their_mean_size": 1.5}, "r²SCAN-D4 against ωB97M-V": {"on_each_member's_sign": {"agree": 3, "disagree": 0}, "on_each_pair's_order": {"agree": 3, "disagree": 0}, "mean_difference": 0.17, "mean_absolute_difference_as_percent_of_the_mean_size": 6.4, "mean_absolute_difference_in_changes_between_members_as_percent_of_their_mean_size": 3.8}, "B2GP-PLYP-D3(BJ) against ωB97M-V": {"on_each_member's_sign": {"agree": 3, "disagree": 0}, "on_each_pair's_order": {"agree": 3, "disagree": 0}, "mean_difference": -0.0133, "mean_absolute_difference_as_percent_of_the_mean_size": 1.3, "mean_absolute_difference_in_changes_between_members_as_percent_of_their_mean_size": 3.0}, "CCSD(T) against ωB97M-V": {"on_each_member's_sign": {"agree": 3, "disagree": 0}, "on_each_pair's_order": {"agree": 3, "disagree": 0}, "mean_difference": -0.04, "mean_absolute_difference_as_percent_of_the_mean_size": 1.8, "mean_absolute_difference_in_changes_between_members_as_percent_of_their_mean_size": 3.4}}}, {"quantity": "the threshold at 0 K of dissociative ionisation, in eV", "methods_and_checks": ["A threshold is the least energy that an electron has to bring for the parts at rest, with no barrier or resonance calculated, and a negative one means that the step gives out energy. Single points in PySCF, in a triple-zeta basis with diffuse functions (quadruple zeta for CCSD(T)), on ωB97X-D3(BJ) structures, with a shared spin–orbit shift and, unless the value is vertical, zero-point energy. A member may never have been made. Each ion has the lowest form that any start reached. Other isomers weren't searched for, and may lie lower. The check that follows covers only the members that are marked as within it. On 16 measured thresholds of dissociative ionisation (of halomethanes, three hydrides and three carbonyls), ωB97M-V is off by a mean of 0.25 eV (2.1%), which passes the limit of 3% that was set beforehand, as do its trends."], "members": [{"member": "e⁻ + SO → S⁺ + O + 2 e⁻", "ωB97M-V": 15.79, "PBE0-D3(BJ)": 15.8, "r²SCAN-D4": 16.02, "B2GP-PLYP-D3(BJ)": 15.54, "CCSD(T)": 15.49}, {"member": "e⁻ + S(O)H → SH⁺ + O + 2 e⁻", "ωB97M-V": 14.62, "PBE0-D3(BJ)": 14.6, "r²SCAN-D4": 14.75, "B2GP-PLYP-D3(BJ)": 14.38, "CCSD(T)": 14.45}, {"member": "e⁻ + S(O)H2 → H2S⁺ + O + 2 e⁻", "ωB97M-V": 13.12, "PBE0-D3(BJ)": 13.1, "r²SCAN-D4": 13.2, "B2GP-PLYP-D3(BJ)": 12.96, "CCSD(T)": 13.07}], "agreement": {"margin": 0.05, "all methods": {"on_each_member's_sign": {"agree": 3, "disagree": 0}, "on_each_pair's_order": {"agree": 3, "disagree": 0}}, "PBE0-D3(BJ) against ωB97M-V": {"on_each_member's_sign": {"agree": 3, "disagree": 0}, "on_each_pair's_order": {"agree": 3, "disagree": 0}, "mean_difference": -0.01, "mean_absolute_difference_as_percent_of_the_mean_size": 0.1, "mean_absolute_difference_in_changes_between_members_as_percent_of_their_mean_size": 1.1}, "r²SCAN-D4 against ωB97M-V": {"on_each_member's_sign": {"agree": 3, "disagree": 0}, "on_each_pair's_order": {"agree": 3, "disagree": 0}, "mean_difference": 0.147, "mean_absolute_difference_as_percent_of_the_mean_size": 1.0, "mean_absolute_difference_in_changes_between_members_as_percent_of_their_mean_size": 5.6}, "B2GP-PLYP-D3(BJ) against ωB97M-V": {"on_each_member's_sign": {"agree": 3, "disagree": 0}, "on_each_pair's_order": {"agree": 3, "disagree": 0}, "mean_difference": -0.217, "mean_absolute_difference_as_percent_of_the_mean_size": 1.5, "mean_absolute_difference_in_changes_between_members_as_percent_of_their_mean_size": 3.4}, "CCSD(T) against ωB97M-V": {"on_each_member's_sign": {"agree": 3, "disagree": 0}, "on_each_pair's_order": {"agree": 3, "disagree": 0}, "mean_difference": -0.173, "mean_absolute_difference_as_percent_of_the_mean_size": 1.2, "mean_absolute_difference_in_changes_between_members_as_percent_of_their_mean_size": 9.4}}}, {"quantity": "the threshold at 0 K of dissociative attachment, with the electron on what remains, in eV", "methods_and_checks": ["A threshold is the least energy that an electron has to bring for the parts at rest, with no barrier or resonance calculated, and a negative one means that the step gives out energy. Single points in PySCF, in a triple-zeta basis with diffuse functions (quadruple zeta for CCSD(T)), on ωB97X-D3(BJ) structures, with a shared spin–orbit shift and, unless the value is vertical, zero-point energy. A member may never have been made. Each ion has the lowest form that any start reached. Other isomers weren't searched for, and may lie lower. Thresholds of attachment aren't checked against measurements."], "members": [{"member": "e⁻ + SO → S⁻ + O", "ωB97M-V": 3.27, "PBE0-D3(BJ)": 3.34, "r²SCAN-D4": 3.52, "B2GP-PLYP-D3(BJ)": 3.28, "CCSD(T)": 3.21}, {"member": "e⁻ + S(O)H → SH⁻ + O", "ωB97M-V": 1.97, "PBE0-D3(BJ)": 2.05, "r²SCAN-D4": 2.17, "B2GP-PLYP-D3(BJ)": 1.91, "CCSD(T)": 1.85}], "agreement": {"margin": 0.05, "all methods": {"on_each_member's_sign": {"agree": 2, "disagree": 0}, "on_each_pair's_order": {"agree": 1, "disagree": 0}}, "PBE0-D3(BJ) against ωB97M-V": {"on_each_member's_sign": {"agree": 2, "disagree": 0}, "on_each_pair's_order": {"agree": 1, "disagree": 0}, "mean_difference": 0.075, "mean_absolute_difference_as_percent_of_the_mean_size": 2.9, "mean_absolute_difference_in_changes_between_members_as_percent_of_their_mean_size": 0.8}, "r²SCAN-D4 against ωB97M-V": {"on_each_member's_sign": {"agree": 2, "disagree": 0}, "on_each_pair's_order": {"agree": 1, "disagree": 0}, "mean_difference": 0.225, "mean_absolute_difference_as_percent_of_the_mean_size": 8.6, "mean_absolute_difference_in_changes_between_members_as_percent_of_their_mean_size": 3.8}, "B2GP-PLYP-D3(BJ) against ωB97M-V": {"on_each_member's_sign": {"agree": 2, "disagree": 0}, "on_each_pair's_order": {"agree": 1, "disagree": 0}, "mean_difference": -0.025, "mean_absolute_difference_as_percent_of_the_mean_size": 1.3, "mean_absolute_difference_in_changes_between_members_as_percent_of_their_mean_size": 5.4}, "CCSD(T) against ωB97M-V": {"on_each_member's_sign": {"agree": 2, "disagree": 0}, "on_each_pair's_order": {"agree": 1, "disagree": 0}, "mean_difference": -0.09, "mean_absolute_difference_as_percent_of_the_mean_size": 3.4, "mean_absolute_difference_in_changes_between_members_as_percent_of_their_mean_size": 4.6}}}]}